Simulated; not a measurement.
{"formula": "NiPdAs6", "space_group": "C2/m", "property": "plasma frequency and Fermi velocity", "method": {"name": "r²SCAN", "program": "The DFT code and BoltzTraP2 26.3.1", "known_error": "In our tests on 28 metals, its plasma frequencies missed the measured ones by 13% in the median and were mostly too high, most of all in the magnets Fe and FeSn, at 1.7 and 2.6 times the measured."}, "notes": ["BoltzTraP2 interpolated the bands from 1403 irreducible k-points. The sums over the Fermi surface are at 300 K, without spin–orbit coupling. The plasma frequency is Drude's, unscreened. All electrons are taken to have one mean free path λ, which isn't calculated. Correlations that make electrons heavier are left out."], "structure": {"cell": {"a": 12.003, "b": 8.509, "c": 8.515, "beta": 134.76}, "sites": [["Ni", "4e", 0.25, 0.25, 0], ["Pd", "4f", 0.25, 0.25, 0.5], ["As", "4i", 0.142, 0, 0.2847], ["As", "4i", 0.1517, 0, 0.9975], ["As", "8j", 0.0093, 0.3514, 0.6564], ["As", "8j", 0.1484, 0.353, 0.1405]], "relaxed_in": "r²SCAN", "starting_structure": "a calculated one from the Alexandria database"}, "values": {"plasma_frequency_eV": 3.39, "rms_fermi_velocity_1e5_m_per_s": 3.9, "resistivity_times_mean_free_path_1e-16_ohm_m2": 18.2, "lowest_plasma_frequency_eV": 3.28, "highest_plasma_frequency_eV": 3.48, "resistivity_times_mean_free_path_along_best_axis_1e-16_ohm_m2": 17.4, "resistivity_times_mean_free_path_along_worst_axis_1e-16_ohm_m2": 19.0}, "ground_state": {"method": "r²SCAN", "program": "dft", "energy_above_hull_meV_per_atom": 39, "magnetic_order": "none"}, "notes_on_the_results": {"notes": ["The plasma frequency is 3.48 eV at 3° from the normal to the bc plane, 3.40 at 3° from c and 3.28 along b, with a root mean square of 3.39. On their own k-mesh, these sums have 0.56 states per eV and atom at the Fermi level.", "The resistivity times λ is 17.4 × 10⁻¹⁶ Ω m² at 16° from the normal to the bc plane, 18.3 at 16° from c and 19.0 along b, with a harmonic mean of 18.2."]}, "run_times": {"this_property": ["r²SCAN single point with band energies, 8 runs (16 atoms, 180 k-points): from 28 s (bands at 205 k-points) to 85 s (bands at 702 k-points) on 16 vCPUs (Intel Xeon), summing to 6.3 min.", "BoltzTraP2, band interpolation and Boltzmann transport, 4 runs (16 atoms, 6 bands): from 2 s (78 irreducible k-points) to 8 s (1,403 irreducible k-points) on 4 vCPUs (AMD EPYC), summing to 16 s.", "Together these used 1.7 vCPU-hours."]}}